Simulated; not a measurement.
{"material": "P6/mmm LaCu₂(10-11) on Fm-3m Ir₂P(100)", "family": "joints between two conductors", "design": {"substrate": "Ir2P", "film": "LaCu2", "fit": 1}, "method": "One abrupt interface between two stoichiometric slabs in vacuum, at 0 K, with the film strained to the substrate. Indices are on the axes of each space group's standard setting. Each crystal was relaxed beforehand in r²SCAN+rVV10 in VASP. The learned potential PET-MAD ranked its faces and endings, and with D3 chose the arrangement, and but for magnetic metals and some other magnets set the film's thinning and inner displacements and each slab's far face, which DFT holds as they are. r²SCAN+rVV10 in our DFT code (PAW, 480 eV, dipole correction) relaxed up to 6 Å on each side of the interface, and the same atoms of each slab alone, for up to three pairs of endings. The values are those of the pair with the highest work of separation less the cost of its two cuts, which is the potential's less what the bare slabs gain in DFT.", "check_against_measurements": {"summary": "The works were compared with published values for 30 pairs. The 6 pairs of solid elements, whose values rest on estimated surface energies, were 0.27 J/m² off (root mean square), but the 24 of a metal on a carbide, nitride or boride, mostly measured as liquid drops and then raised by 28% (the median by which the solid metals' calculated surface energies exceed their liquids' measured surface tensions), were 1.3 J/m² too high on average, and their differences hardly beat predicting none (1.15 against 1.26 J/m²). The work functions of 41 faces, nearly all of elements, were 0.31 eV off, and 0.11 eV too low on average. Works between other compounds, and the distance, are unchecked. About a fifth of the library was added after this comparison: most of its magnets, ordered alloys and semimetals, every crystal of over 24 atoms, and those with Pr, Nd or a noble gas.", "properties": {"work of separation": {"bar": "missed, with an error in a change of 1.18 J/m², against a bar of 0.45 and 1.44 for predicting no change", "least_change_taken_as_resolved": "1.45 J/m²"}, "contact potential": {"bar": "missed, with an error in a change of 0.41 eV, against a bar of 0.30 and 0.82 for predicting no change", "least_change_taken_as_resolved": "0.45 eV"}}}, "warnings": ["Nothing tests how far the two crystals would react in time, or whether this interface could be grown. Other faces, endings or oxygen contents can give very different values."], "caution": "Some of these results are doubtful; see the notes after them.", "substrate": {"formula": "Ir2P", "space_group": "Fm-3m", "lattice_lengths_A": [5.531, 5.531, 5.531], "face": "(100)", "cells_in_the_ending": 1, "outer_planes_before_relaxing": "Ir₂, P at 1.4 Å, Ir₂ at 2.8 Å", "on_the_relaxed_bare_face": "each element's outermost atom lies at a depth of 0.0 Å for Ir and 1.1 Å for P", "bare_work_function_eV": 5.37}, "film": {"formula": "LaCu2", "space_group": "P6/mmm", "lattice_lengths_A": [4.283, 4.283, 3.848], "face": "(10-11)", "cells_in_the_ending": 1, "outer_planes_before_relaxing": "Cu, La at 0.4 Å, Cu at 0.9 Å, Cu at 2.7 Å", "on_the_relaxed_bare_face": "each element's outermost atom lies at a depth of 0.0 Å for Cu and 0.2 Å for La", "note": "The lattice lengths are the unstrained crystal's, and the bare levels the strained film's.", "bare_work_function_eV": 3.15}, "fit": "2 cells of LaCu₂(10-11) on 3 of Ir₂P(100), with [11-2-3] along [001], in 45.9 Å² and 75 atoms; the film is strained by +4.8% and −4.3% in the plane and −0.2% along its normal", "values": {"work_of_separation_J_per_m2": 3.98, "shortest_distance_across_A": 2.45, "contact_potential_eV": -2.22}, "standard_errors": {}, "definitions": {"work_of_separation_J_per_m2": "The energy to part the interface into two relaxed slabs, with the film still strained.", "shortest_distance_across_A": "The shortest distance between an atom of the substrate and one of the film.", "contact_potential_eV": "The film's work function less the substrate's, on the bare faces that join."}, "search": ["the learned potential PET-MAD, with D3's dispersion, relaxed 32 placings of 2 pairs of endings, and has a work of separation of 4.05 J/m² for this one", "Ir₂P ends, before relaxing and in one cell of its face, in Ir₂, P at 1.4 Å, Ir₂ at 2.8 Å", "LaCu₂ ends, before relaxing and in one cell of its face, in Cu, La at 0.4 Å, Cu at 0.9 Å, Cu at 2.7 Å"], "other_endings": ["in the same DFT with Ir₂P ending in P, Ir₂ at 1.4 Å, P at 2.8 Å, which ranks 1.37 J/m² behind: contact potential −1.72 eV and work of separation 2.73 J/m², with a bare work function of 4.87 eV for Ir₂P and Cu–P nearest across (its joined cell's furthest atom, of Cu, moved 1.60 Å; less sure, for a rearranged joined cell)"], "bonding": "shortest distance across 2.45 Å (Cu–Ir, the film's atom first); contacts within 1.17 times their covalent radii and 0.7 Å of both atoms' shortest: Cu–Ir 24.0 per nm² at 2.45–3.02 Å, La–Ir 10.9 per nm² at 2.87–3.13 Å", "structure": {"cell_A": [[3.911, 3.911, 0.0], [-7.822, 3.911, 0.0], [0.0, 0.0, 38.4]], "symbols": "P Ir Ir P Ir Ir P Ir Ir P Ir Ir P Ir Ir P Ir Ir P Ir Ir P Ir Ir P Ir Ir P Ir Ir P Ir Ir P Ir Ir P Ir Ir P Ir Ir P Ir Ir Cu La Cu Cu La Cu Cu La Cu Cu La Cu Cu La Cu Cu La Cu Cu La Cu Cu La Cu Cu La Cu Cu La Cu", "substrate_atoms": 45, "positions_from_the_learned_potential_A": [[-1.96, 5.86, 6.66], [0.0, 5.86, 7.91], [-5.86, 3.91, 7.91], [-7.82, 3.91, 9.29], [-5.86, 3.91, 10.67], [-3.91, 5.87, 10.67], [-1.96, 5.87, 12.04], [-3.91, 5.87, 13.43], [-5.87, 3.91, 13.43], [3.91, 3.91, 14.79], [-5.88, 3.91, 16.16], [0.0, 5.86, 16.21], [-2.05, 5.93, 17.53], [-3.87, 5.78, 18.98], [-5.72, 3.83, 18.96], [-5.87, 5.86, 6.66], [-3.91, 5.86, 7.91], [1.96, 3.91, 7.91], [0.0, 3.91, 9.29], [1.96, 3.91, 10.67], [0.0, 1.96, 10.67], [1.96, 1.96, 12.04], [-0.0, 1.96, 13.43], [1.96, 3.91, 13.43], [-0.0, 3.92, 14.79], [1.96, 3.88, 16.14], [-3.95, 5.86, 16.18], [-5.89, 5.82, 17.67], [-0.05, 2.04, 18.95], [2.0, 3.94, 18.88], [-1.96, 1.95, 6.66], [0.0, 1.95, 7.91], [-1.95, 3.91, 7.91], [-3.91, 3.91, 9.29], [-1.95, 3.91, 10.67], [-3.91, 1.96, 10.67], [-1.96, 1.96, 12.04], [-0.0, 5.87, 13.43], [-1.96, 3.91, 13.43], [-3.91, 3.91, 14.81], [-1.95, 3.91, 16.19], [0.03, 1.95, 16.15], [-1.86, 1.87, 17.47], [-0.62, 4.65, 18.78], [-3.11, 3.19, 18.84], [-0.7, 2.8, 31.65], [-3.47, 1.87, 31.74], [-2.25, 4.67, 31.09], [-5.42, 2.77, 29.72], [-0.33, 3.56, 28.92], [-3.13, 2.52, 28.74], [-2.5, 4.01, 26.83], [-1.36, 0.96, 26.39], [-0.21, 3.78, 25.95], [0.48, 5.53, 24.3], [-2.32, 4.44, 23.76], [-1.09, 1.57, 23.44], [-0.48, 2.93, 21.35], [-3.56, 7.6, 21.25], [-2.14, 4.72, 20.71], [-4.61, 4.75, 31.65], [-7.38, 3.82, 31.74], [1.66, 2.71, 31.09], [-1.51, 0.82, 29.72], [-4.24, 5.51, 28.92], [-7.04, 4.47, 28.74], [1.41, 2.06, 26.83], [-5.27, 2.92, 26.39], [-4.13, 5.74, 25.95], [-3.41, 7.52, 24.33], [1.65, 2.45, 23.76], [-5.05, 3.32, 23.31], [-4.44, 4.43, 21.2], [-3.17, 1.7, 21.21], [1.81, 2.24, 20.72]], "relaxed_positions_A": [[-1.96, 5.86, 6.66], [0.0, 5.86, 7.91], [-5.86, 3.91, 7.91], [-7.82, 3.91, 9.29], [-5.86, 3.91, 10.67], [-3.91, 5.87, 10.67], [-1.96, 5.87, 12.04], [-3.91, 5.87, 13.43], [-5.87, 3.91, 13.43], [3.9, 3.91, 14.79], [-5.89, 3.91, 16.15], [0.01, 5.87, 16.24], [-2.05, 5.94, 17.52], [-3.86, 5.78, 18.99], [-5.74, 3.88, 18.93], [-5.87, 5.86, 6.66], [-3.91, 5.86, 7.91], [1.96, 3.91, 7.91], [0.0, 3.91, 9.29], [1.96, 3.91, 10.67], [0.0, 1.96, 10.67], [1.96, 1.96, 12.04], [0.0, 1.96, 13.43], [1.96, 3.91, 13.43], [-0.01, 3.93, 14.81], [1.96, 3.91, 16.14], [-3.95, 5.86, 16.18], [-5.9, 5.82, 17.63], [-0.04, 2.06, 18.98], [2.02, 3.89, 18.87], [-1.96, 1.95, 6.66], [0.0, 1.95, 7.91], [-1.95, 3.91, 7.91], [-3.91, 3.91, 9.29], [-1.95, 3.91, 10.67], [-3.91, 1.96, 10.67], [-1.96, 1.96, 12.04], [0.0, 5.87, 13.43], [-1.96, 3.91, 13.43], [-3.91, 3.91, 14.82], [-1.96, 3.92, 16.21], [0.02, 1.97, 16.17], [-1.84, 1.87, 17.52], [-0.65, 4.69, 18.79], [-3.15, 3.2, 18.8], [-0.63, 2.85, 31.75], [-3.4, 1.92, 31.85], [-2.18, 4.72, 31.2], [-5.35, 2.83, 29.83], [-0.26, 3.61, 29.02], [-3.06, 2.57, 28.85], [-2.43, 4.06, 26.94], [-1.29, 1.02, 26.5], [-0.14, 3.83, 26.05], [0.49, 5.51, 24.35], [-2.31, 4.4, 23.81], [-1.09, 1.48, 23.51], [-0.44, 2.85, 21.44], [-3.51, 7.55, 21.24], [-2.13, 4.56, 20.74], [-4.54, 4.81, 31.75], [-7.31, 3.88, 31.85], [1.73, 2.76, 31.2], [-1.43, 0.87, 29.83], [-4.17, 5.57, 29.02], [-6.97, 4.53, 28.85], [1.48, 2.11, 26.94], [-5.2, 2.97, 26.5], [-4.05, 5.79, 26.05], [-3.39, 7.5, 24.38], [1.67, 2.43, 23.79], [-5.05, 3.28, 23.36], [-4.43, 4.43, 21.24], [-3.15, 1.64, 21.21], [1.82, 2.21, 20.74]], "largest_force_eV_per_A": 0.024}, "notes_on_the_results": {"warnings": ["The joined cell has rearranged, moving an atom of Ir in Ir₂P by 1.4 Å, and another search could end elsewhere.", "The crystals have begun to react or mix, and the values include that. These atoms have lost at least half of their shortest bonds to their own crystal, and are bonded to the other: 2 Ir of Ir₂P (from P to Cu)."]}, "run_times": ["structure search with the learned potential PET-MAD and D3 (75 atoms): 122 s on 16 vCPUs (AMD EPYC).", "r²SCAN+rVV10 relaxation of a slab in our DFT code, 5 runs (30 to 75 atoms): 34 to 195 s each on 16 vCPUs (AMD EPYC, Intel Xeon).", "r²SCAN+rVV10 single point of a slab in our DFT code, 5 runs (30 to 75 atoms): 28 to 204 s each on 16 vCPUs (AMD EPYC, Intel Xeon)."]}